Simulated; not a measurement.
{"step": "NH3* + I* → NH2* + HI*", "face": "Ni₂Al₃(10-11)", "about": "Part of a network of reactions for the thermal atomic layer deposition of Ni2Al3 on itself. The slab was cut from the crystal at rev-vdW-DF2's lattice (a = 4.023, c = 4.895 Å), and is 8.5 Å thick, with its lowest 56% of atoms held and Al outermost. In rev-vdW-DF2 it had the lowest surface energy of 27 endings of 9 low-index faces that aren't polar, each in its smallest cell, at chemical potentials midway between those of the film's equilibria with its two neighbouring solids. In rev-vdW-DF2's tests of this slab with Cl, CO and an adatom, a finer k-mesh than the energies' moved an energy of adsorption by up to 0.01 eV (0.9%), a wider cell (where the site was the same) by 0.01 eV (0.9%), and more held layers by 0.04 eV (2.9%), where the percentages are of those energies' mean size.", "method": "Plane-wave PAW DFT in our DFT code. rev-vdW-DF2 made the structures and vibrations, from starts that learned potentials proposed, and r²SCAN+rVV10, optB88-vdW and RPBE are single points on those structures. optB88-vdW is close kin to rev-vdW-DF2, so their agreement shows little, and RPBE has no dispersion, so it binds large fragments too weakly. A star marks what is adsorbed. Each fragment is alone in its cell on a clean face, where a film that grows is crowded and rough. Energies are electronic, with no zero-point energy unless they say so. The slab is Al60Ni30, with its lowest 50 atoms held, in a cell of 1.21 nm² by 25 Å, with a dipole correction. Its k-mesh is 2×2 shifted for structures and 3×3 for energies, which are extrapolated from a Gaussian smearing of 0.2 eV. Each energy had a search for lower electronic states. rev-vdW-DF2's also tested for a magnet, and the other methods have spin only where it found one. Wavenumbers are with the slab held still, so by the reduced mass the stretch of a bond to one of its atoms is too low, by up to about half where that atom is much the lighter. Reactants and products are each at their lowest found, and apart, from runs that aren't among those timed here. Atoms count as bonded within 1.22 times the sum of their covalent radii plus 0.1 Å, and hollows of different stacking aren't told apart.", "search": "The learned potential PET-MAD began 36 scans and 80 guesses with the bonds half made, and refined the lowest. DFT tried 1 of the lowest paths, and a lower one may exist. Moves between sites and conformers are taken to be faster than the step. One calculator jumped between all these structures, which is the likely cause of any warning on its trajectory's energy.", "known_errors": ["Against 15 barriers of small molecules on Ru, Rh, Ir and NiAl, derived from measurements (three are those of functionals that match molecular beams, one of them RPBE), the mean absolute error was 0.41 eV (46% of the mean size) in rev-vdW-DF2, 0.50 (55%) in r²SCAN+rVV10, 0.35 (39%) in optB88-vdW and 0.16 (18%) in RPBE. On average rev-vdW-DF2 put the 7 from the gas 0.56 eV (77%) too low, the 5 splittings on the surface 0.29 eV (31%) too low and the 3 recombinations 0.28 eV (22%) too high. In rev-vdW-DF2, 29 differences between them of over 0.2 eV (0.87 on average) were 58% off, and 86% had the right sign. So rev-vdW-DF2 missed our pass mark (0.2 eV and 25%, with differences under 50% off and 85% right in sign). RPBE met it. Trends between faces are barely tested. No measured case had a halogen, a precursor or a large ligand, or was on Mo or a silicide.", "A random 162 steps were searched again on PET-MAD alone, about three times as hard and from another seed. In rev-vdW-DF2 its top was over 0.1 eV lower (about 14% of a typical barrier) in 24, and that much higher in 11. Only 10 of the lower ones were converged saddles that lead to the products, and those were at most 0.5 eV lower.", "As a test of the program alone, VASP made r²SCAN+rVV10 single points on the same structures for 1099 steps of smaller fragments without spin. Its barriers differed from our DFT code's by a mean 0.004 eV (0.6% of their mean size), and by at most 0.03."], "outcome": "On the lowest proposed path DFT couldn't converge this step's saddle, so the barrier is only an estimate, which may be too high or too low. The top is no stationary point: DFT relaxed it with its reacting coordinates held where PET-MAD's path was highest, and with springs on any other bond within the adsorbate that was about to part. ", "reaction_energy_eV": {"rev-vdW-DF2": 1.27, "r²SCAN+rVV10": 1.45, "optB88-vdW": 1.24, "RPBE": 1.32, "range": "0.21 eV, 16% of their mean size (0.21 eV without RPBE)", "signs": "agree"}, "in_rev-vdW-DF2": {"apart": {"NH3*": "N to 1 Al", "I*": "I to 2 Al", "HI*": "I to 1 Al", "NH2*": "N to 2 Al"}, "at_the_top": {"bonds_to_the_slab_Å": {"N1–Al(s)": [1.85], "I5–Al(s)": [3.11]}, "own_bonds_Å": {"N1–H2": 1.02, "N1–H3": 1.02, "H4–I5": 1.61}, "bader_charge_e": -0.83, "bader_charges_e": {"N1": -1.46, "H2": 0.33, "H3": 0.33, "H4": -0.01, "I5": -0.02}, "work_function_eV": {"clean": 3.87, "with_it": 3.61}, "largest_move_of_a_slab_atom_Å": 0.45, "wavenumbers_cm-1": "150i 84i 28 28 79 108 236 290 402 526 651 1499 2164 3400 3491"}}, "run_times": ["a search for a fragment's poses with the learned potential PET-MAD (94 atoms): 107 s on 16 vCPUs (AMD EPYC).", "a search for a step's saddles with the learned potential PET-MAD (95 atoms): 1,938 s on 16 vCPUs (Intel Xeon).", "rev-vdW-DF2 search for a saddle and its ends in our DFT code, with the learned potential PET-MAD choosing the steps (95 atoms): 7,754 s on 16 vCPUs (Intel Xeon).", "rev-vdW-DF2 relaxation of a slab in our DFT code (90 atoms): 31 s on 16 vCPUs (AMD EPYC).", "rev-vdW-DF2 single point on a slab in our DFT code, with a search for lower electronic states, 3 runs (90 to 95 atoms): 43 to 650 s each on 16 vCPUs (AMD EPYC, Intel Xeon).", "r²SCAN+rVV10 single point on a slab in our DFT code, with a search for lower electronic states, 2 runs (90 to 95 atoms): 135 to 200 s each on 16 vCPUs (AMD EPYC, Intel Xeon).", "optB88-vdW single point on a slab in our DFT code, with a search for lower electronic states, 2 runs (90 to 95 atoms): 32 to 43 s each on 16 vCPUs (AMD EPYC).", "RPBE single point on a slab in our DFT code, with a search for lower electronic states, 2 runs (90 to 95 atoms): 42 to 43 s each on 16 vCPUs (AMD EPYC).", "rev-vdW-DF2 force constants of an adsorbate by finite differences in our DFT code (95 atoms): 344 s on 16 vCPUs (AMD EPYC)."]}